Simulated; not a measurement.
{"formula": "TaGaAl", "space_group": "Cmcm", "property": "electric field gradients and quadrupole couplings", "method": {"name": "r²SCAN", "program": "dft", "known_error": "In our tests on 74 crystals, 83 quadrupole couplings of various elements lay typically 10% from the measured ones, and within 25% four times in five, though small ones can be far off."}, "notes": ["The gradients are for atoms at rest. Vzz is the tensor's principal value of largest size. A coupling is the size of eQVzz/h, for the isotope's tabulated quadrupole moment Q (Stone, IAEA, INDC(NDS)-0833, 2021).", "Spin–orbit coupling is left out, which can move the gradients at and beside Ta. In our tests it moved some heavy elements' by next to nothing, and Bi's in Bi₂Se₃ by over half."], "caution": "Some of these results are doubtful; see the notes after them.", "values": {"sites": {"Ta": {"Vzz_1e21_V_per_m2": -20.4, "asymmetry": 0.68, "isotope": "181Ta", "quadrupole_coupling_size_MHz": 1565, "highest_NQR_line_MHz": 319}, "Ga": {"Vzz_1e21_V_per_m2": 8.38, "asymmetry": 0.48, "isotope": "69Ga", "quadrupole_coupling_size_MHz": 34.7, "highest_NQR_line_MHz": 18.0}, "Al": {"Vzz_1e21_V_per_m2": 0.23, "asymmetry": 0.63, "Vzz_axis": "along c", "isotope": "27Al", "quadrupole_coupling_size_MHz": 0.823, "highest_NQR_line_MHz": 0.232}}}, "structure": {"cell": {"a": 3.858, "b": 13.372, "c": 3.731}, "sites": [["Ta", "4c", 0, 0.0881, 0.25], ["Ga", "4c", 0, 0.4259, 0.25], ["Al", "4c", 0, 0.7499, 0.25]], "relaxed_in": "r²SCAN", "starting_structure": "a calculated one from the Alexandria database"}, "ground_state": {"method": "r²SCAN", "program": "dft", "energy_above_hull_meV_per_atom": 66, "magnetic_order": "none"}, "notes_on_the_results": {"notes": ["By Löwdin's projections, Al's p orbital along the axis of Vzz holds 0.70 electrons, and the two across it 0.74 each on average. These counts move charge from anions to cations, so they compare only between sites with like neighbours, and to about 0.03 electron. In our tests an imbalance of under 0.2 electron followed the gradient poorly.", "At Ta and Ga, a coarser mesh of k-points may change the gradient by up to a quarter, or by 0.04 × 10²¹ V/m² where it is small."]}, "run_times": {"this_property": ["r²SCAN single point with electric field gradients (6 atoms, 4,116 k-points): 13 s on 16 vCPUs (AMD EPYC).", "r²SCAN single point with electric field gradients (6 atoms, 1,944 k-points): 20 s on 4 vCPUs (AMD EPYC).", "r²SCAN single point (6 atoms, 972 k-points): 17 s on 4 vCPUs (AMD EPYC).", "Together these used 5.9 vCPU-minutes."]}}